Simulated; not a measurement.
{"formula": "TiFeRhAl", "space_group": "F-43m", "property": "spin–orbit splittings at the band edges", "method": {"name": "r²SCAN with spin–orbit coupling", "program": "dft", "known_error": "In our tests on 11 semiconductors with no atom heavier than tellurium, r²SCAN's split-off energies were typically 5% under the measured ones (in Carrier and Wei, arXiv:cond-mat/0403409), while its gaps are usually too narrow, and its spin splittings have had only one test against measurement (Sakano et al., arXiv:1205.3005)."}, "notes": ["The bands, and so the gap, were made self-consistent with spin–orbit coupling, with no atom moved.", "Coordinates of k are in the reciprocal axes of the conventional cell.", "The remaining notes are on the crystal's structure and ground state.", "In an intermetallic compound, boride, carbide or silicide of a transition metal, the gap in r²SCAN can be too wide as well as too narrow."], "values": {"r²SCAN_gap_without_the_coupling_eV": 0.38, "r²SCAN_gap_with_the_coupling_eV": 0.37, "valence_top_at": "Γ", "conduction_bottom_at": "near k = (0.65, 0, 0)", "valence_split_off_energy_eV": 0.031, "valence_spin_splitting_meV": 0, "conduction_spin_splitting_meV": 0}, "structure": {"cell": {"a": 5.924}, "sites": [["Ti", "4a", 0, 0, 0], ["Fe", "4c", 0.25, 0.25, 0.25], ["Rh", "4d", 0.75, 0.75, 0.75], ["Al", "4b", 0.5, 0.5, 0.5]], "relaxed_in": "r²SCAN", "starting_structure": "a calculated one from the Open Quantum Materials Database"}, "ground_state": {"method": "r²SCAN", "program": "dft", "energy_above_hull_meV_per_atom": 0, "magnetic_order": "none"}, "notes_on_the_results": {"notes": ["Without the coupling, the valence edge at Γ is a threefold level. With it, the edge there is fourfold, counting spins, and a twofold level lies 31 meV lower, which is the split-off energy.", "Without the coupling, the conduction edge isn't a threefold level that lies clear of the other bands, so it gets no split-off energy.", "Spins at the valence edge: the band's two branches lie within 1 meV of each other. At Γ the level is fourfold, or nearly, so no one linear coefficient describes it.", "Spins at the conduction edge: the band's two branches lie within 1 meV of each other. The edge is a valley away from the k-points at which time reversal makes them meet, so it has no linear coefficient."]}, "run_times": {"this_property": ["r²SCAN+SOC single point with band energies (4 atoms, 7×7×7 k-mesh, with a search for the band edges over many further k-points): 11 s on 4 vCPUs (AMD EPYC)."]}}